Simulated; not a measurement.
{"formula": "YFe6Co6", "space_group": "Immm", "property": "magnetic ground state among collinear orders", "method": {"name": "r²SCAN", "program": "dft", "known_error": "On metals of V to Ni other than oxides and halides in our tests, it told rightly whether a magnet has a net moment or is an antiferromagnet in 82 of 96, made strong magnets' net moments 14% too large on average, and gave moments to 13 of 22 that have no magnetic order. Its competing phases and elements may have used any of our builds. Put on one zero, their energies agreed within 0.13 meV per atom in nine of ten, but about one magnetic run in fifty ended in another state."}, "notes": ["The moments are spins alone, and a site's is that within a sphere whose radius is about 0.4 of its atom's shortest bond.", "A label such as Fe1 counts that element's sites, in the structure's order.", "Moments that are too large can reverse the polarisation's sign, as they do in iron.", "r²SCAN puts the magnetic metals Cr, Fe and Co too low in energy beside many of their compounds, so one that has been made can seem unstable, most of all where that element is among its competing phases.", "In our tests r²SCAN made most magnetic metals' net moments too large, a few by over half. A weak moment can be several times too large, and even a large one may not be real."], "caution": "Some of these results are doubtful; see the notes after them.", "values": {"magnetic_order": "ferromagnetic", "kind_of_order_is_decided_in_this_method": true, "net_moment_μB_per_formula_unit": 26.51, "magnetisation_T": 1.88, "site_moments_μB": {"Y": -0.29, "Fe1": 2.92, "Fe2": 2.9, "Fe3": 2.86, "Co1": 1.88, "Co2": 1.92}, "spin_polarisation_at_fermi_level_percent": -56, "list_of_orders": [{"order": "parallel spins", "energy_meV_per_magnetic_atom": 0}, {"order": "spins opposed in none of the Co2–Co2 pairs at 2.35 Å, all of the Co1–Co2 pairs at 2.40 Å, none of the Co2–Fe3 pairs at 2.41 Å, all of the Co1–Fe2 pairs at 2.54 Å, none of the Co2–Fe1 pairs at 2.56 Å and none of the Co2–Co2 pairs at 4.19 Å", "energy_meV_per_magnetic_atom": 145}, {"order": "spins opposed in none of the Co2–Co2 pairs at 2.35 Å, none of the Co1–Co2 pairs at 2.40 Å, none of the Co2–Fe3 pairs at 2.41 Å, all of the Co1–Fe2 pairs at 2.54 Å, none of the Co2–Fe1 pairs at 2.56 Å and none of the Co2–Co2 pairs at 4.19 Å", "energy_meV_per_magnetic_atom": 203}, {"order": "spins opposed in all of the Co2–Co2 pairs at 2.35 Å, half of the Co1–Co2 pairs at 2.40 Å, half of the Co2–Fe3 pairs at 2.41 Å, none of the Co1–Fe2 pairs at 2.54 Å, half of the Co2–Fe1 pairs at 2.56 Å and all of the Co2–Co2 pairs at 4.19 Å (1.2 to 1.6 μB on Co)", "energy_meV_per_magnetic_atom": 265}]}, "structure": {"cell": {"a": 4.691, "b": 8.374, "c": 8.372}, "sites": [["Y", "2a", 0, 0, 0], ["Fe", "4g", 0, 0.3582, 0], ["Fe", "4i", 0, 0, 0.3593], ["Fe", "4j", 0.5, 0, 0.2221], ["Co", "4h", 0, 0.2692, 0.5], ["Co", "8k", 0.25, 0.25, 0.25]], "relaxed_in": "r²SCAN", "starting_structure": "a calculated one from the Alexandria database"}, "ground_state": {"method": "r²SCAN", "program": "dft", "energy_above_hull_meV_per_atom": 101}, "notes_on_the_results": {"notes": ["By their coarse meshes of k-points, the list's energies can be several meV off.", "The polarisation is averaged over about 0.1 eV, and is negative since it favours the minority spin.", "The opposed moments on Y are too small to count in the order's name, and over 0.5 μB they would make it ferrimagnetic.", "This is the lowest state found from 38 collinear starts. The list's distances and energies, per Fe or Co atom, are from rougher runs with fewer k-points, on the structure relaxed from parallel spins. The list leaves out further states, from +212 up."]}}